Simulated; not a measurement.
{"formula": "Ca3MgPt8", "space_group": "R3m", "property": "plasma frequency and Fermi velocity", "method": {"name": "r²SCAN", "program": "The DFT code and BoltzTraP2 26.3.1", "known_error": "In our tests on 28 metals, its plasma frequencies missed the measured ones by 13% in the median and were mostly too high, most of all in the magnets Fe and FeSn, at 1.7 and 2.6 times the measured."}, "notes": ["BoltzTraP2 interpolated the bands from 290 irreducible k-points. The sums over the Fermi surface are at 300 K, without spin–orbit coupling. The plasma frequency is Drude's, unscreened. All electrons are taken to have one mean free path λ, which isn't calculated. Correlations that make electrons heavier are left out."], "values": {"plasma_frequency_eV": 4.18, "rms_fermi_velocity_1e5_m_per_s": 4.46, "resistivity_times_mean_free_path_1e-16_ohm_m2": 13.5, "lowest_plasma_frequency_eV": 4.07, "highest_plasma_frequency_eV": 4.23, "resistivity_times_mean_free_path_along_best_axis_1e-16_ohm_m2": 13.3, "resistivity_times_mean_free_path_along_worst_axis_1e-16_ohm_m2": 13.8}, "structure": {"cell": {"a": 5.371, "c": 26.35}, "sites": [["Ca", "3a", 0, 0, 0], ["Ca", "3a", 0, 0, 0.1267], ["Ca", "3a", 0, 0, 0.5045], ["Mg", "3a", 0, 0, 0.6283], ["Pt", "3a", 0, 0, 0.314], ["Pt", "3a", 0, 0, 0.8144], ["Pt", "9b", 0.166, 0.834, 0.8989], ["Pt", "9b", 0.1679, 0.8321, 0.3965]], "relaxed_in": "r²SCAN", "starting_structure": "a calculated one from the Alexandria database"}, "ground_state": {"method": "r²SCAN", "program": "dft", "energy_above_hull_meV_per_atom": 25, "magnetic_order": "none"}, "notes_on_the_results": {"notes": ["The plasma frequency is 4.23 eV in the ab plane and 4.07 along c, with a root mean square of 4.18. On their own k-mesh, these sums have 0.61 states per eV and atom at the Fermi level.", "The resistivity times λ is 13.3 × 10⁻¹⁶ Ω m² in the ab plane and 13.8 along c, with a harmonic mean of 13.5."]}, "run_times": {"this_property": ["r²SCAN single point with band energies (12 atoms, 242 k-points, bands at 48 k-points): 37 s on 4 vCPUs (AMD EPYC).", "r²SCAN single point with band energies, 4 runs (12 atoms, 242 k-points): from 17 s (bands at 98 k-points) to 41 s (bands at 320 k-points) on 16 vCPUs (AMD EPYC), summing to 2.1 min.", "BoltzTraP2, band interpolation and Boltzmann transport, 3 runs (12 atoms, 8 bands): from 5 s (48 irreducible k-points) to 6 s (290 irreducible k-points) on 4 vCPUs (Intel Xeon), summing to 16 s.", "Together these used 38 vCPU-minutes."]}}